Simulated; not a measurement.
{"material": "amorphous P₂Si₂O₉ on Ge", "family": "amorphous insulators on silicon, germanium and other cubic channels", "design": {"channel": "Ge", "host": "Si", "guest": "P", "share": 0.5, "nitrogen": 0}, "what": "one periodic stack of amorphous P₂Si₂O₉ and Ge(001), with two interfaces", "formula": "Ge88O115P22Si22", "method": "A stack is periodic, with two abrupt interfaces on Ge(001), and has no native oxide, interlayer, hydrogen or fixed charge. The insulator has just enough extra anions to take the electrons of the faces' cut bonds. The insulator was melted and quenched between the faces by the learned potential PET-MAD, with every mass set to 25 u, under restraints that keep the channel whole, its back bonds free of anions, the anions apart and the film unpolarised. Then r²SCAN relaxed it for up to about eight steps at one k-point, with the channel's inner planes held, and lined up the two sides by the potentials at their atoms. The insulator's edges are medians over 6 cells of the glass alone, which PET-MAD quenched and r²SCAN relaxed. They are from PBE0 with 1/ε∞ of exact exchange, in one snapshot of PET-MAD's zero-point and 300 K vibrations. The channel's edges are HSE06's at r²SCAN's lattice, with the valence edge raised as spin–orbit coupling raises r²SCAN's. The code is our DFT code, but for the channel's lattice and spin–orbit shift and the glass's ε∞, which are VASP's.", "check_against_measurements": {"summary": "This method failed its check, against internal photoemission from one group on 12 channels and photoemission from seven groups on silicon. Between channels, a change in the insulator's conduction edge over the channel's valence edge was 0.68 eV off (root mean square), where 0.5 was allowed and predicting no change gives 0.70. A change of insulator was 0.69 eV off for electrons, against 0.64, and 0.87 for holes, against 0.92. Without silica, both were about twice as far off as predicting no change. Against internal photoemission, the conduction edges of insulators other than silica lay 0.5 eV too low on silicon, on average, and 0.5 eV too high on germanium. Barriers for holes were 0.7 eV too high on average, and Al₂O₃'s and HfO₂'s on silicon 0.9 to 2.3 eV too high. Nine of the alloy channels weren't compared, SiGe among them. The channel's gap, which the barrier for electrons subtracts, is unchecked, as are the density, the permittivity and the bonds.", "properties": {}}, "caveats": ["The potential feels no long-range field, and it sets where the ions near the interface end up, and so the interface's dipole. Melting eight pairs again in r²SCAN moved their mean barriers by up to 0.7 eV, and the standard errors leave that out.", "A stack has a gap if r²SCAN gives it over 0.3 eV at its one k-point. The others are averaged in, and the mean is unsound if they are the majority.", "By our own rule, a cell is partly crystallised if its cations' strongest Bragg peak is over half a perfect crystal's. Glassy ones have 0.15 to 0.4 of it, and some lie between.", "The hybrid's gaps of these glasses can miss those of real films by about 2 eV either way. Silica's is 9.9 eV against a measured 8.9 (Afanas'ev and Stesmans, 2000)."], "this_stack": {"electron_barrier_ev": 3.532, "hole_barrier_ev": 5.057, "r2scan_gap_at_one_k_point_ev": 0.745}, "mean_of_all_stacks": {"electron_barrier_ev": 4.149, "hole_barrier_ev": 4.437, "percent_with_a_gap": 70.0}, "partly_crystallised": false, "strongest_bragg_peak_of_the_cations": 0.204, "mean_atom_of_the_channel_faces": {"bonds_to_insulator_anions": 2.25, "bonds_to_insulator_cations": 0.0, "bonds_along_the_face": 0.0, "share_with_under_four_bonds": 0.0}, "largest_force_left_ev_angstrom": 0.055, "quench_ps": 13.8, "structure_from_learned_potential": {"lattice_angstrom": [[11.361, 0.0, 0.0], [0.0, 11.361, 0.0], [0.0, 0.0, 35.238]], "sites_fractional": [["Ge", 0.0, 0.019, 0.3894], ["Ge", 0.2685, 0.2569, 0.3995], ["Ge", 0.9991, 0.4313, 0.4224], ["Ge", 0.2351, 0.7484, 0.402], ["Ge", 0.5395, 0.0092, 0.4063], ["Ge", 0.7683, 0.2636, 0.4073], ["Ge", 0.465, 0.477, 0.4016], ["Ge", 0.7442, 0.701, 0.4026], ["Ge", 0.1203, 0.3726, 0.3644], ["Ge", 0.3978, 0.1256, 0.3644], ["Ge", 0.1371, 0.886, 0.3584], ["Ge", 0.3657, 0.6234, 0.3628], ["Ge", 0.6241, 0.3778, 0.3661], ["Ge", 0.8541, 0.132, 0.3571], ["Ge", 0.6289, 0.8558, 0.3653], ["Ge", 0.9041, 0.602, 0.3658], ["Ge", 0.9961, 0.2513, 0.3222], ["Ge", 0.2658, 0.0094, 0.3222], ["Ge", 0.9993, 0.7515, 0.3235], ["Ge", 0.2437, 0.4985, 0.3229], ["Ge", 0.5073, 0.2551, 0.3228], ["Ge", 0.7403, 0.9898, 0.3216], ["Ge", 0.4953, 0.7472, 0.3233], ["Ge", 0.7547, 0.5041, 0.3247], ["Ge", 0.125, 0.125, 0.2821], ["Ge", 0.375, 0.375, 0.2821], ["Ge", 0.125, 0.625, 0.2821], ["Ge", 0.375, 0.875, 0.2821], ["Ge", 0.625, 0.125, 0.2821], ["Ge", 0.875, 0.375, 0.2821], ["Ge", 0.625, 0.625, 0.2821], ["Ge", 0.875, 0.875, 0.2821], ["Ge", 0.0, 0.0, 0.2418], ["Ge", 0.25, 0.25, 0.2418], ["Ge", 0.0, 0.5, 0.2418], ["Ge", 0.25, 0.75, 0.2418], ["Ge", 0.5, 0.0, 0.2418], ["Ge", 0.75, 0.25, 0.2418], ["Ge", 0.5, 0.5, 0.2418], ["Ge", 0.75, 0.75, 0.2418], ["Ge", 0.125, 0.375, 0.2015], ["Ge", 0.375, 0.125, 0.2015], ["Ge", 0.125, 0.875, 0.2015], ["Ge", 0.375, 0.625, 0.2015], ["Ge", 0.625, 0.375, 0.2015], ["Ge", 0.875, 0.125, 0.2015], ["Ge", 0.625, 0.875, 0.2015], ["Ge", 0.875, 0.625, 0.2015], ["Ge", 0.0, 0.25, 0.1612], ["Ge", 0.25, 0.0, 0.1612], ["Ge", 0.0, 0.75, 0.1612], ["Ge", 0.25, 0.5, 0.1612], ["Ge", 0.5, 0.25, 0.1612], ["Ge", 0.75, 0.0, 0.1612], ["Ge", 0.5, 0.75, 0.1612], ["Ge", 0.75, 0.5, 0.1612], ["Ge", 0.125, 0.125, 0.1209], ["Ge", 0.375, 0.375, 0.1209], ["Ge", 0.125, 0.625, 0.1209], ["Ge", 0.375, 0.875, 0.1209], ["Ge", 0.625, 0.125, 0.1209], ["Ge", 0.875, 0.375, 0.1209], ["Ge", 0.625, 0.625, 0.1209], ["Ge", 0.875, 0.875, 0.1209], ["Ge", 0.0031, 0.0052, 0.0804], ["Ge", 0.261, 0.2413, 0.0793], ["Ge", 0.993, 0.5116, 0.0798], ["Ge", 0.2533, 0.7454, 0.0797], ["Ge", 0.4932, 0.0039, 0.0802], ["Ge", 0.7545, 0.2537, 0.0802], ["Ge", 0.5001, 0.5003, 0.0784], ["Ge", 0.7522, 0.7452, 0.0811], ["Ge", 0.1349, 0.384, 0.0477], ["Ge", 0.3634, 0.1004, 0.0325], ["Ge", 0.1156, 0.8665, 0.0417], ["Ge", 0.3965, 0.6438, 0.0359], ["Ge", 0.6233, 0.3654, 0.0384], ["Ge", 0.8861, 0.1378, 0.04], ["Ge", 0.6282, 0.8796, 0.0463], ["Ge", 0.8464, 0.6114, 0.0351], ["Ge", 0.0129, 0.28, 0.0027], ["Ge", 0.2603, 0.9169, 0.9913], ["Ge", 0.9414, 0.7871, 0.005], ["Ge", 0.2582, 0.5043, 0.0066], ["Ge", 0.5425, 0.1918, 0.0012], ["Ge", 0.7543, 0.0031, 0.0085], ["Ge", 0.5349, 0.78, 0.9932], ["Ge", 0.6733, 0.509, 0.9859], ["O", 0.8538, 0.9697, 0.4737], ["O", 0.5637, 0.131, 0.7712], ["O", 0.2747, 0.5549, 0.8228], ["Si", 0.8831, 0.424, 0.9327], ["O", 0.1363, 0.6619, 0.9103], ["O", 0.4113, 0.3974, 0.9085], ["O", 0.0036, 0.1782, 0.7237], ["O", 0.1664, 0.1029, 0.6754], ["P", 0.8835, 0.8571, 0.4519], ["O", 0.6788, 0.3689, 0.6609], ["O", 0.9821, 0.7817, 0.4703], ["O", 0.0058, 0.2945, 0.6092], ["O", 0.4353, 0.7514, 0.6227], ["O", 0.6164, 0.7072, 0.8833], ["Si", 0.4938, 0.8039, 0.7997], ["O", 0.9239, 0.8931, 0.4118], ["P", 0.2119, 0.2402, 0.7774], ["Si", 0.5071, 0.8236, 0.6543], ["O", 0.9066, 0.9348, 0.8363], ["P", 0.4472, 0.3948, 0.9518], ["O", 0.8555, 0.9042, 0.9843], ["O", 0.2221, 0.2467, 0.7326], ["Si", 0.9547, 0.222, 0.7648], ["Si", 0.9207, 0.179, 0.6088], ["Si", 0.7809, 0.4652, 0.6703], ["O", 0.7546, 0.5774, 0.6441], ["O", 0.9829, 0.1082, 0.9258], ["O", 0.4829, 0.5256, 0.4495], ["Si", 0.7477, 0.0763, 0.4713], ["O", 0.6372, 0.8008, 0.5445], ["O", 0.2252, 0.2057, 0.4458], ["O", 0.7726, 0.7836, 0.4471], ["O", 0.7017, 0.5393, 0.8435], ["O", 0.6006, 0.8279, 0.9493], ["Si", 0.8462, 0.8323, 0.8616], ["Si", 0.88, 0.4733, 0.746], ["O", 0.8867, 0.586, 0.7756], ["P", 0.6126, 0.5312, 0.4649], ["O", 0.8212, 0.9146, 0.5517], ["O", 0.0416, 0.3243, 0.4574], ["P", 0.752, 0.0286, 0.7049], ["O", 0.5359, 0.9257, 0.8839], ["P", 0.5526, 0.0123, 0.7573], ["O", 0.9512, 0.524, 0.9081], ["O", 0.1508, 0.5683, 0.9737], ["O", 0.4241, 0.9563, 0.4376], ["O", 0.2443, 0.8571, 0.7235], ["O", 0.3016, 0.7823, 0.4475], ["O", 0.5223, 0.5014, 0.9601], ["O", 0.6648, 0.4185, 0.4755], ["O", 0.361, 0.3707, 0.4145], ["P", 0.1976, 0.8856, 0.5814], ["O", 0.8341, 0.7001, 0.5317], ["O", 0.6509, 0.6583, 0.9948], ["O", 0.0693, 0.1308, 0.4931], ["O", 0.1409, 0.6427, 0.4935], ["O", 0.1915, 0.1429, 0.9057], ["O", 0.0661, 0.5825, 0.8446], ["O", 0.4354, 0.6931, 0.5509], ["O", 0.0069, 0.5158, 0.726], ["O", 0.8455, 0.9358, 0.7172], ["O", 0.4142, 0.7693, 0.7628], ["O", 0.0401, 0.9069, 0.6776], ["O", 0.3664, 0.7864, 0.8991], ["O", 0.3748, 0.207, 0.8745], ["Si", 0.0945, 0.0067, 0.6509], ["O", 0.4096, 0.8599, 0.8314], ["O", 0.8742, 0.1364, 0.5678], ["O", 0.3357, 0.9042, 0.5712], ["Si", 0.9006, 0.0774, 0.8337], ["P", 0.4319, 0.8242, 0.4492], ["O", 0.4253, 0.9787, 0.741], ["O", 0.3292, 0.3987, 0.973], ["O", 0.5159, 0.96, 0.6409], ["P", 0.1352, 0.688, 0.9535], ["O", 0.2215, 0.747, 0.5892], ["Si", 0.006, 0.6337, 0.7533], ["Si", 0.9155, 0.1831, 0.8902], ["O", 0.103, 0.3226, 0.6727], ["O", 0.8662, 0.763, 0.6676], ["O", 0.4728, 0.8196, 0.4913], ["O", 0.6593, 0.1025, 0.9819], ["Si", 0.7581, 0.718, 0.6425], ["P", 0.0579, 0.6583, 0.4629], ["O", 0.5101, 0.758, 0.4228], ["O", 0.8584, 0.3901, 0.4075], ["O", 0.8792, 0.3095, 0.9051], ["O", 0.7735, 0.1504, 0.7153], ["O", 0.6004, 0.6236, 0.4981], ["O", 0.6316, 0.9764, 0.7215], ["P", 0.1109, 0.107, 0.9408], ["O", 0.5646, 0.69, 0.8141], ["P", 0.666, 0.6615, 0.8441], ["Si", 0.7691, 0.0483, 0.5561], ["O", 0.1506, 0.9867, 0.9538], ["Si", 0.1229, 0.2119, 0.701], ["O", 0.1956, 0.7638, 0.8333], ["O", 0.6427, 0.032, 0.444], ["P", 0.2751, 0.4169, 0.8301], ["O", 0.2654, 0.368, 0.7882], ["Si", 0.6258, 0.0449, 0.6323], ["Si", 0.6292, 0.8353, 0.9059], ["P", 0.3281, 0.1088, 0.9019], ["O", 0.756, 0.4753, 0.9445], ["P", 0.6811, 0.2796, 0.6273], ["O", 0.1069, 0.919, 0.5545], ["O", 0.037, 0.1361, 0.4208], ["O", 0.2323, 0.7707, 0.965], ["O", 0.636, 0.7686, 0.6588], ["O", 0.7328, 0.0035, 0.6612], ["Si", 0.3649, 0.7647, 0.5834], ["O", 0.1218, 0.2029, 0.9709], ["P", 0.4607, 0.3187, 0.8742], ["O", 0.5129, 0.2796, 0.9576], ["Si", 0.017, 0.6269, 0.886], ["O", 0.6694, 0.0368, 0.5889], ["Si", 0.5371, 0.7289, 0.5211], ["O", 0.0785, 0.2594, 0.7863], ["O", 0.108, 0.6768, 0.4211], ["O", 0.7621, 0.7561, 0.8326], ["O", 0.5846, 0.2926, 0.8736], ["O", 0.879, 0.3418, 0.7624], ["P", 0.0324, 0.391, 0.6412], ["O", 0.8028, 0.2133, 0.6328], ["O", 0.0912, 0.4946, 0.6269], ["O", 0.3265, 0.9983, 0.8753], ["O", 0.5908, 0.1815, 0.6408], ["O", 0.583, 0.9082, 0.7853], ["O", 0.1871, 0.9459, 0.6217], ["O", 0.9081, 0.4097, 0.6599], ["O", 0.7716, 0.7628, 0.5989], ["O", 0.9877, 0.0716, 0.629], ["O", 0.7144, 0.088, 0.5156], ["O", 0.0105, 0.7366, 0.9605], ["O", 0.9533, 0.3839, 0.9707], ["O", 0.6623, 0.3267, 0.5894], ["P", 0.7738, 0.786, 0.5552], ["O", 0.68, 0.5846, 0.4296], ["O", 0.2695, 0.1414, 0.7955], ["O", 0.7987, 0.1937, 0.4518], ["P", 0.4071, 0.8818, 0.8752], ["O", 0.1248, 0.6358, 0.779], ["O", 0.3848, 0.0938, 0.9385], ["P", 0.1651, 0.646, 0.8212], ["O", 0.1929, 0.372, 0.858], ["O", 0.8912, 0.1209, 0.7901], ["Si", 0.9369, 0.8388, 0.6987], ["O", 0.9676, 0.5578, 0.4535], ["O", 0.9871, 0.7573, 0.7321], ["O", 0.9418, 0.7439, 0.8792], ["O", 0.4109, 0.3923, 0.8395], ["P", 0.0919, 0.195, 0.4583], ["O", 0.7609, 0.8801, 0.8952], ["O", 0.7756, 0.4905, 0.7151], ["O", 0.807, 0.1171, 0.8679], ["O", 0.0055, 0.1561, 0.8545], ["O", 0.4109, 0.8924, 0.9875], ["P", 0.3699, 0.853, 0.7299], ["O", 0.4445, 0.8104, 0.6953]]}, "structure_after_r2scan": {"lattice_angstrom": [[11.361, 0.0, 0.0], [0.0, 11.361, 0.0], [0.0, 0.0, 35.238]], "sites_fractional": [["Ge", 0.0053, 0.015, 0.3905], ["Ge", 0.2738, 0.2473, 0.3975], ["Ge", 0.015, 0.4151, 0.4265], ["Ge", 0.2357, 0.747, 0.4014], ["Ge", 0.5423, 0.9952, 0.403], ["Ge", 0.7708, 0.2664, 0.4115], ["Ge", 0.4594, 0.4689, 0.3982], ["Ge", 0.7507, 0.6969, 0.3999], ["Ge", 0.1208, 0.3628, 0.3655], ["Ge", 0.4049, 0.1209, 0.363], ["Ge", 0.1401, 0.8852, 0.358], ["Ge", 0.3632, 0.6206, 0.362], ["Ge", 0.6287, 0.3751, 0.3668], ["Ge", 0.8541, 0.1288, 0.361], ["Ge", 0.6311, 0.8472, 0.3629], ["Ge", 0.9132, 0.5961, 0.3653], ["Ge", 0.9922, 0.2472, 0.3228], ["Ge", 0.267, 0.0089, 0.3213], ["Ge", 0.9979, 0.7503, 0.323], ["Ge", 0.2394, 0.4942, 0.3229], ["Ge", 0.5111, 0.2557, 0.3221], ["Ge", 0.7421, 0.9902, 0.3218], ["Ge", 0.493, 0.7443, 0.3219], ["Ge", 0.7566, 0.5055, 0.3244], ["Ge", 0.125, 0.125, 0.2821], ["Ge", 0.375, 0.375, 0.2821], ["Ge", 0.125, 0.625, 0.2821], ["Ge", 0.375, 0.875, 0.2821], ["Ge", 0.625, 0.125, 0.2821], ["Ge", 0.875, 0.375, 0.2821], ["Ge", 0.625, 0.625, 0.2821], ["Ge", 0.875, 0.875, 0.2821], ["Ge", 0.0, 0.0, 0.2418], ["Ge", 0.25, 0.25, 0.2418], ["Ge", 0.0, 0.5, 0.2418], ["Ge", 0.25, 0.75, 0.2418], ["Ge", 0.5, 0.0, 0.2418], ["Ge", 0.75, 0.25, 0.2418], ["Ge", 0.5, 0.5, 0.2418], ["Ge", 0.75, 0.75, 0.2418], ["Ge", 0.125, 0.375, 0.2015], ["Ge", 0.375, 0.125, 0.2015], ["Ge", 0.125, 0.875, 0.2015], ["Ge", 0.375, 0.625, 0.2015], ["Ge", 0.625, 0.375, 0.2015], ["Ge", 0.875, 0.125, 0.2015], ["Ge", 0.625, 0.875, 0.2015], ["Ge", 0.875, 0.625, 0.2015], ["Ge", 0.0, 0.25, 0.1612], ["Ge", 0.25, 0.0, 0.1612], ["Ge", 0.0, 0.75, 0.1612], ["Ge", 0.25, 0.5, 0.1612], ["Ge", 0.5, 0.25, 0.1612], ["Ge", 0.75, 0.0, 0.1612], ["Ge", 0.5, 0.75, 0.1612], ["Ge", 0.75, 0.5, 0.1612], ["Ge", 0.125, 0.125, 0.1209], ["Ge", 0.375, 0.375, 0.1209], ["Ge", 0.125, 0.625, 0.1209], ["Ge", 0.375, 0.875, 0.1209], ["Ge", 0.625, 0.125, 0.1209], ["Ge", 0.875, 0.375, 0.1209], ["Ge", 0.625, 0.625, 0.1209], ["Ge", 0.875, 0.875, 0.1209], ["Ge", 0.002, 0.0056, 0.0811], ["Ge", 0.2599, 0.2415, 0.0795], ["Ge", 0.9928, 0.5107, 0.08], ["Ge", 0.2513, 0.7457, 0.0795], ["Ge", 0.4913, 0.0039, 0.0804], ["Ge", 0.7517, 0.2551, 0.0807], ["Ge", 0.4982, 0.4993, 0.0787], ["Ge", 0.7514, 0.7436, 0.0812], ["Ge", 0.1321, 0.3818, 0.047], ["Ge", 0.3585, 0.0991, 0.0325], ["Ge", 0.1089, 0.865, 0.0422], ["Ge", 0.3918, 0.6393, 0.0354], ["Ge", 0.6185, 0.3634, 0.0385], ["Ge", 0.881, 0.1357, 0.0411], ["Ge", 0.6219, 0.874, 0.0462], ["Ge", 0.8459, 0.6075, 0.0354], ["Ge", 0.0074, 0.2743, 0.0048], ["Ge", 0.2534, 0.9191, 0.9938], ["Ge", 0.9356, 0.7851, 0.0068], ["Ge", 0.2537, 0.5016, 0.006], ["Ge", 0.5354, 0.1909, 0.0018], ["Ge", 0.7481, 0.0012, 0.0105], ["Ge", 0.5255, 0.7719, 0.9939], ["Ge", 0.6772, 0.5087, 0.9892], ["O", 0.8626, 0.9645, 0.4712], ["O", 0.518, 0.1349, 0.7487], ["O", 0.2473, 0.5399, 0.82], ["Si", 0.877, 0.4149, 0.9339], ["O", 0.1245, 0.6627, 0.911], ["O", 0.4123, 0.4014, 0.9077], ["O", 0.9852, 0.1443, 0.7235], ["O", 0.1458, 0.0578, 0.6771], ["P", 0.8896, 0.8479, 0.4509], ["O", 0.6615, 0.3295, 0.6486], ["O", 0.976, 0.7668, 0.473], ["O", 0.9901, 0.2566, 0.6018], ["O", 0.4183, 0.7081, 0.6159], ["O", 0.5854, 0.6969, 0.879], ["Si", 0.4614, 0.8151, 0.7942], ["O", 0.9443, 0.8783, 0.4126], ["P", 0.1889, 0.225, 0.7741], ["Si", 0.4866, 0.7796, 0.6482], ["O", 0.8832, 0.9226, 0.8375], ["P", 0.4433, 0.3922, 0.9519], ["O", 0.8479, 0.9006, 0.9862], ["O", 0.1977, 0.2269, 0.7293], ["Si", 0.9341, 0.1993, 0.7627], ["Si", 0.9107, 0.1371, 0.602], ["Si", 0.7616, 0.4254, 0.6599], ["O", 0.74, 0.5406, 0.6345], ["O", 0.9734, 0.1065, 0.9269], ["O", 0.4829, 0.5216, 0.4456], ["Si", 0.7501, 0.0641, 0.4678], ["O", 0.6204, 0.7567, 0.5479], ["O", 0.2355, 0.1809, 0.4422], ["O", 0.7743, 0.7825, 0.4446], ["O", 0.649, 0.532, 0.8347], ["O", 0.5628, 0.8133, 0.9456], ["Si", 0.8233, 0.819, 0.8623], ["Si", 0.847, 0.4403, 0.7376], ["O", 0.8444, 0.5526, 0.7674], ["P", 0.6129, 0.5184, 0.4595], ["O", 0.8059, 0.8688, 0.5437], ["O", 0.0621, 0.3086, 0.461], ["P", 0.7313, 0.9938, 0.6991], ["O", 0.5079, 0.9137, 0.8792], ["P", 0.5141, 0.0092, 0.7436], ["O", 0.9406, 0.5224, 0.9117], ["O", 0.1442, 0.5674, 0.9741], ["O", 0.4406, 0.9533, 0.4405], ["O", 0.2155, 0.8282, 0.7164], ["O", 0.3024, 0.7881, 0.4465], ["O", 0.5192, 0.4943, 0.9632], ["O", 0.6616, 0.4011, 0.4668], ["O", 0.3522, 0.3696, 0.4144], ["P", 0.1764, 0.8447, 0.5807], ["O", 0.8175, 0.6455, 0.5391], ["O", 0.6483, 0.6598, 0.9918], ["O", 0.1026, 0.1187, 0.4969], ["O", 0.1514, 0.6483, 0.4951], ["O", 0.1819, 0.1448, 0.9083], ["O", 0.046, 0.575, 0.8472], ["O", 0.4145, 0.6586, 0.5437], ["O", 0.9767, 0.486, 0.7204], ["O", 0.8176, 0.8993, 0.7151], ["O", 0.3908, 0.7654, 0.7574], ["O", 0.0073, 0.8685, 0.6731], ["O", 0.3275, 0.7875, 0.8936], ["O", 0.3607, 0.2095, 0.8768], ["Si", 0.0775, 0.966, 0.6493], ["O", 0.3731, 0.8612, 0.8265], ["O", 0.8679, 0.0867, 0.5619], ["O", 0.3116, 0.8659, 0.5681], ["Si", 0.8849, 0.0648, 0.8349], ["P", 0.4353, 0.8187, 0.4482], ["O", 0.3939, 0.9615, 0.7257], ["O", 0.322, 0.3972, 0.9715], ["O", 0.5042, 0.9145, 0.6343], ["P", 0.1286, 0.6884, 0.9545], ["O", 0.2021, 0.7057, 0.5863], ["Si", 0.9711, 0.599, 0.7496], ["Si", 0.9091, 0.1764, 0.8901], ["O", 0.0766, 0.2743, 0.667], ["O", 0.8371, 0.7133, 0.6707], ["O", 0.477, 0.8008, 0.4902], ["O", 0.6509, 0.0987, 0.9836], ["Si", 0.7378, 0.6806, 0.6402], ["P", 0.0664, 0.6533, 0.4645], ["O", 0.5069, 0.7508, 0.4207], ["O", 0.8696, 0.3847, 0.4134], ["O", 0.8789, 0.306, 0.9036], ["O", 0.7572, 0.1156, 0.7082], ["O", 0.6007, 0.599, 0.496], ["O", 0.6061, 0.9504, 0.7148], ["P", 0.1009, 0.1013, 0.9425], ["O", 0.5461, 0.713, 0.8091], ["P", 0.6348, 0.6577, 0.8392], ["Si", 0.7587, 0.0042, 0.5494], ["O", 0.1386, 0.9796, 0.9538], ["Si", 0.1013, 0.1746, 0.6986], ["O", 0.1648, 0.7491, 0.8213], ["O", 0.6617, 0.0263, 0.4345], ["P", 0.2523, 0.4022, 0.8274], ["O", 0.2471, 0.3506, 0.7855], ["Si", 0.6139, 0.999, 0.6255], ["Si", 0.5973, 0.8226, 0.9029], ["P", 0.3155, 0.1055, 0.9019], ["O", 0.7483, 0.4583, 0.9467], ["P", 0.6675, 0.2318, 0.6175], ["O", 0.0783, 0.8814, 0.5574], ["O", 0.0318, 0.1179, 0.4278], ["O", 0.2265, 0.7693, 0.9663], ["O", 0.611, 0.7185, 0.6568], ["O", 0.7187, 0.9601, 0.6559], ["Si", 0.344, 0.7246, 0.5772], ["O", 0.1137, 0.191, 0.9743], ["P", 0.4479, 0.3189, 0.8729], ["O", 0.5008, 0.2719, 0.9566], ["Si", 0.0033, 0.6249, 0.8886], ["O", 0.6617, 0.991, 0.583], ["Si", 0.527, 0.6979, 0.5183], ["O", 0.0558, 0.2493, 0.783], ["O", 0.11, 0.6784, 0.4229], ["O", 0.7479, 0.7364, 0.8326], ["O", 0.5701, 0.2897, 0.8682], ["O", 0.8506, 0.3118, 0.7563], ["P", 0.0161, 0.3487, 0.6346], ["O", 0.7904, 0.1703, 0.6254], ["O", 0.0815, 0.4515, 0.623], ["O", 0.3061, 0.0036, 0.872], ["O", 0.5791, 0.1358, 0.6338], ["O", 0.5349, 0.9302, 0.7797], ["O", 0.1735, 0.8999, 0.6224], ["O", 0.8907, 0.3713, 0.6522], ["O", 0.7609, 0.7516, 0.6009], ["O", 0.9805, 0.0387, 0.6256], ["O", 0.7004, 0.0521, 0.5107], ["O", 0.004, 0.7357, 0.9621], ["O", 0.9491, 0.3727, 0.9709], ["O", 0.648, 0.2681, 0.5786], ["P", 0.7584, 0.7453, 0.5559], ["O", 0.6844, 0.5811, 0.4275], ["O", 0.244, 0.1254, 0.7928], ["O", 0.7962, 0.1922, 0.4561], ["P", 0.3761, 0.8807, 0.8704], ["O", 0.0809, 0.5876, 0.7787], ["O", 0.3768, 0.0766, 0.9368], ["P", 0.1343, 0.626, 0.8174], ["O", 0.1688, 0.3557, 0.8546], ["O", 0.8724, 0.1053, 0.791], ["Si", 0.9101, 0.802, 0.6972], ["O", 0.9871, 0.5434, 0.4571], ["O", 0.9649, 0.729, 0.7321], ["O", 0.9229, 0.7388, 0.8817], ["O", 0.3878, 0.3873, 0.8385], ["P", 0.1087, 0.1776, 0.4603], ["O", 0.7306, 0.8664, 0.8937], ["O", 0.7483, 0.449, 0.7048], ["O", 0.7965, 0.1114, 0.8696], ["O", 0.9954, 0.1391, 0.8543], ["O", 0.403, 0.8863, 0.9934], ["P", 0.3419, 0.8306, 0.721], ["O", 0.4139, 0.7756, 0.6879]]}, "definitions": "The barrier for holes is the channel's valence edge less the insulator's, and that for electrons is the insulator's conduction edge less the channel's. By our own rule, the glass's valence edge passes over one filled level for every 20 anions, which in oxides usually puts it 0.2 to 0.7 eV under the highest, and with nitrogen can put it further. Its conduction edge passes over up to as many empty levels that are spread over fewer than ten atoms.", "run_times": ["r²SCAN and HSE06 on the channel's crystal in our DFT code (8 atoms): 44 s on 16 vCPUs (Intel Xeon).", "melt, quench and vibrations of the glass with PET-MAD, 6 runs (117 atoms): 1,514 to 3,008 s each on 4 vCPUs (AMD EPYC, Intel Xeon).", "r²SCAN relaxation of the glass in our DFT code, 6 runs (117 atoms): 183 to 1,057 s each on 16 vCPUs (AMD EPYC).", "levels of the glass in our DFT code, once with HSE06 and twice with dielectric-dependent PBE0, 6 runs (117 atoms): 254 to 480 s each on 16 vCPUs (AMD EPYC).", "melt and quench of the insulator on the channel with PET-MAD, 10 runs (247 atoms): 1,294 to 3,708 s each on 16 vCPUs (AMD EPYC).", "r²SCAN relaxation of the stack in our DFT code, 10 runs (247 atoms): 324 to 929 s each on 16 vCPUs (AMD EPYC, Intel Xeon)."]}